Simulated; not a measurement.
{"material": "amorphous P₀.₇Al₀.₃O₂.₂ on GaN", "family": "amorphous insulators on GaN and silicon carbide", "design": {"channel": "GaN", "host": "P", "guest": "Al", "share": 0.3, "nitrogen": 0}, "what": "one periodic stack of amorphous P₀.₇Al₀.₃O₂.₂ and GaN(0001), with two interfaces", "formula": "Al11Ga120H18N120O88P25", "method": "Quenched from the melt with the learned potential PET-MAD, and partly relaxed in r²SCAN with the channel's inner planes held. The barriers use this stack's line-up, HSE06 edges for the channel, and dielectric-dependent PBE0 edges for the vibrating glass. The channel is two mirrored halves, whose backs are capped with hydrogen and face each other across a gap.", "check_against_measurements": {"summary": "Barriers for holes were compared with 18 photoemission values from three groups, mostly of simple oxides on GaN. A change of insulator within one group's values was 0.63 eV off, against 1.03 eV for predicting no change, but among the metal oxides alone it was hardly better than predicting no change. Barriers for electrons failed the same check (1.6 eV off, no better than no change), and oxynitrides, the interface's own dipole and the other properties are unchecked.", "properties": {"barrier for holes": {"bar": "missed, with an error in a change of 0.63 eV, where 0.5 was allowed and predicting no change gives 1.03", "least_change_taken_as_resolved": "0.65 eV"}}, "failed": {"barrier for electrons": "an error in a change of 1.63 eV, against a bar of 0.50 and 1.60 for predicting no change"}}, "known_limit": "Against 12 measured cases on GaN and SiC, ten of this method's conduction edges were within about 0.8 eV, as often high as low. MgO's was about 3 eV too low, and that of an oxide of Al and Ti 1.5 eV too high. So a change in the barrier for electrons between insulators was no better than predicting none.", "caveats": ["By our own rule, a cell is partly crystallised if its cations' strongest Bragg peak is over half a perfect crystal's. Glassy ones have 0.15 to 0.4 of it, and some lie between.", "The hybrid's gaps of these glasses can miss those of real films by about 2 eV either way. Silica's is 9.9 eV against a measured 8.9 (Afanas'ev and Stesmans, 2000), and MgO's barriers on GaN are 2.3 eV for holes and 0.1 for electrons, against a measured 1.2 and 2.8 (Supardan and colleagues, 2019)."], "quench_ps": 13.8, "partly_crystallised": false, "strongest_bragg_peak_of_the_cations": 0.29, "barriers_ev": {"electrons": 6.183, "holes": -0.194}, "r2scan_gap_at_one_k_point_ev": 0.086, "largest_force_left_ev_angstrom": 0.082, "structure_from_learned_potential": {"lattice_angstrom": [[9.567, 5.524, 0.0], [-9.567, 5.524, 0.0], [0.0, 0.0, 47.794]], "sites_fractional": [["Ga", 0.0028, 0.4981, 0.5804], ["Ga", 0.179, 0.8372, 0.5889], ["Ga", 0.0097, 0.0062, 0.5848], ["Ga", 0.1726, 0.3396, 0.5867], ["Ga", 0.3383, 0.675, 0.5873], ["Ga", 0.3409, 0.1715, 0.5869], ["Ga", 0.4991, 0.5028, 0.5858], ["Ga", 0.671, 0.8387, 0.5862], ["Ga", 0.4864, 0.9874, 0.5877], ["Ga", 0.6658, 0.3326, 0.5854], ["Ga", 0.8416, 0.673, 0.5807], ["Ga", 0.8331, 0.1678, 0.5887], ["N", 0.1678, 0.667, 0.5739], ["N", 0.331, 0.0043, 0.5725], ["N", 0.1758, 0.1761, 0.5736], ["N", 0.3354, 0.5071, 0.5727], ["N", 0.5038, 0.8331, 0.5722], ["N", 0.5028, 0.3397, 0.5728], ["N", 0.6712, 0.6691, 0.5746], ["N", 0.8402, 0.0049, 0.5742], ["N", 0.6595, 0.1601, 0.5751], ["N", 0.8359, 0.5009, 0.5739], ["N", 0.006, 0.8373, 0.5719], ["N", 0.0032, 0.3327, 0.573], ["Ga", 0.1689, 0.6689, 0.5322], ["Ga", 0.3332, 0.0007, 0.5324], ["Ga", 0.169, 0.1686, 0.5326], ["Ga", 0.333, 0.501, 0.5324], ["Ga", 0.5, 0.8334, 0.5321], ["Ga", 0.4991, 0.3335, 0.5322], ["Ga", 0.6656, 0.6671, 0.5321], ["Ga", 0.8343, 0.001, 0.5329], ["Ga", 0.665, 0.1641, 0.5334], ["Ga", 0.8325, 0.499, 0.5311], ["Ga", 0.0027, 0.8355, 0.5316], ["Ga", 0.0005, 0.3312, 0.5319], ["N", 0.0, 0.5, 0.5193], ["N", 0.1667, 0.8333, 0.5193], ["N", 0.0, 0.0, 0.5193], ["N", 0.1667, 0.3333, 0.5193], ["N", 0.3333, 0.6667, 0.5193], ["N", 0.3333, 0.1667, 0.5193], ["N", 0.5, 0.5, 0.5193], ["N", 0.6667, 0.8333, 0.5193], ["N", 0.5, 0.0, 0.5193], ["N", 0.6667, 0.3333, 0.5193], ["N", 0.8333, 0.6667, 0.5193], ["N", 0.8333, 0.1667, 0.5193], ["Ga", 0.0, 0.5, 0.4784], ["Ga", 0.1667, 0.8333, 0.4784], ["Ga", 0.0, 0.0, 0.4784], ["Ga", 0.1667, 0.3333, 0.4784], ["Ga", 0.3333, 0.6667, 0.4784], ["Ga", 0.3333, 0.1667, 0.4784], ["Ga", 0.5, 0.5, 0.4784], ["Ga", 0.6667, 0.8333, 0.4784], ["Ga", 0.5, 0.0, 0.4784], ["Ga", 0.6667, 0.3333, 0.4784], ["Ga", 0.8333, 0.6667, 0.4784], ["Ga", 0.8333, 0.1667, 0.4784], ["N", 0.1667, 0.6667, 0.465], ["N", 0.3333, 1.0, 0.465], ["N", 0.1667, 0.1667, 0.465], ["N", 0.3333, 0.5, 0.465], ["N", 0.5, 0.8333, 0.465], ["N", 0.5, 0.3333, 0.465], ["N", 0.6667, 0.6667, 0.465], ["N", 0.8333, 1.0, 0.465], ["N", 0.6667, 0.1667, 0.465], ["N", 0.8333, 0.5, 0.465], ["N", 0.0, 0.8333, 0.465], ["N", 1.0, 0.3333, 0.465], ["Ga", 0.1667, 0.6667, 0.424], ["Ga", 0.3333, 1.0, 0.424], ["Ga", 0.1667, 0.1667, 0.424], ["Ga", 0.3333, 0.5, 0.424], ["Ga", 0.5, 0.8333, 0.424], ["Ga", 0.5, 0.3333, 0.424], ["Ga", 0.6667, 0.6667, 0.424], ["Ga", 0.8333, 1.0, 0.424], ["Ga", 0.6667, 0.1667, 0.424], ["Ga", 0.8333, 0.5, 0.424], ["Ga", 0.0, 0.8333, 0.424], ["Ga", 1.0, 0.3333, 0.424], ["N", 0.0, 0.5, 0.4106], ["N", 0.1667, 0.8333, 0.4106], ["N", 0.0, 0.0, 0.4106], ["N", 0.1667, 0.3333, 0.4106], ["N", 0.3333, 0.6667, 0.4106], ["N", 0.3333, 0.1667, 0.4106], ["N", 0.5, 0.5, 0.4106], ["N", 0.6667, 0.8333, 0.4106], ["N", 0.5, 0.0, 0.4106], ["N", 0.6667, 0.3333, 0.4106], ["N", 0.8333, 0.6667, 0.4106], ["N", 0.8333, 0.1667, 0.4106], ["Ga", 0.0, 0.5, 0.3697], ["Ga", 0.1667, 0.8333, 0.3697], ["Ga", 0.0, 0.0, 0.3697], ["Ga", 0.1667, 0.3333, 0.3697], ["Ga", 0.3333, 0.6667, 0.3697], ["Ga", 0.3333, 0.1667, 0.3697], ["Ga", 0.5, 0.5, 0.3697], ["Ga", 0.6667, 0.8333, 0.3697], ["Ga", 0.5, 0.0, 0.3697], ["Ga", 0.6667, 0.3333, 0.3697], ["Ga", 0.8333, 0.6667, 0.3697], ["Ga", 0.8333, 0.1667, 0.3697], ["N", 0.1667, 0.6667, 0.3563], ["N", 0.3333, 1.0, 0.3563], ["N", 0.1667, 0.1667, 0.3563], ["N", 0.3333, 0.5, 0.3563], ["N", 0.5, 0.8333, 0.3563], ["N", 0.5, 0.3333, 0.3563], ["N", 0.6667, 0.6667, 0.3563], ["N", 0.8333, 1.0, 0.3563], ["N", 0.6667, 0.1667, 0.3563], ["N", 0.8333, 0.5, 0.3563], ["N", 0.0, 0.8333, 0.3563], ["N", 1.0, 0.3333, 0.3563], ["H", 0.3333, 1.0, 0.335], ["H", 0.1667, 0.1667, 0.335], ["H", 0.3333, 0.5, 0.335], ["H", 0.5, 0.8333, 0.335], ["H", 0.6667, 0.6667, 0.335], ["H", 0.6667, 0.1667, 0.335], ["H", 0.8333, 0.5, 0.335], ["H", 0.0, 0.8333, 0.335], ["H", 1.0, 0.3333, 0.335], ["Ga", 0.0047, 0.4976, 0.0034], ["Ga", 0.1697, 0.8311, 0.0014], ["Ga", 0.0047, 0.0065, 0.9994], ["Ga", 0.171, 0.3355, 0.0042], ["Ga", 0.3358, 0.6673, 0.0001], ["Ga", 0.3381, 0.1656, 0.0004], ["Ga", 0.5, 0.4971, 0.0005], ["Ga", 0.6728, 0.8286, 0.999], ["Ga", 0.5022, 0.9995, 0.9997], ["Ga", 0.6654, 0.3291, 0.9991], ["Ga", 0.8386, 0.6637, 0.9998], ["Ga", 0.8357, 0.1669, 0.0005], ["N", 0.1698, 0.666, 0.0153], ["N", 0.3344, 0.9967, 0.0138], ["N", 0.173, 0.1676, 0.0138], ["N", 0.3376, 0.5014, 0.0145], ["N", 0.5075, 0.8341, 0.0118], ["N", 0.5026, 0.3331, 0.0138], ["N", 0.6706, 0.6622, 0.0128], ["N", 0.8342, 0.9981, 0.0127], ["N", 0.6698, 0.1654, 0.0132], ["N", 0.833, 0.4942, 0.0134], ["N", 0.0018, 0.837, 0.0121], ["N", 0.0007, 0.3305, 0.0153], ["Ga", 0.1677, 0.6669, 0.0553], ["Ga", 0.3336, 0.9996, 0.0545], ["Ga", 0.1678, 0.1661, 0.0547], ["Ga", 0.3345, 0.5009, 0.055], ["Ga", 0.5014, 0.8338, 0.0537], ["Ga", 0.5005, 0.3334, 0.0543], ["Ga", 0.6672, 0.666, 0.0541], ["Ga", 0.8333, 0.9996, 0.054], ["Ga", 0.6672, 0.1669, 0.0541], ["Ga", 0.8322, 0.4986, 0.0544], ["Ga", 0.0002, 0.8341, 0.0539], ["Ga", 0.9994, 0.3327, 0.0556], ["N", 0.0, 0.5, 0.0677], ["N", 0.1667, 0.8333, 0.0677], ["N", 0.0, 0.0, 0.0677], ["N", 0.1667, 0.3333, 0.0677], ["N", 0.3333, 0.6667, 0.0677], ["N", 0.3333, 0.1667, 0.0677], ["N", 0.5, 0.5, 0.0677], ["N", 0.6667, 0.8333, 0.0677], ["N", 0.5, 0.0, 0.0677], ["N", 0.6667, 0.3333, 0.0677], ["N", 0.8333, 0.6667, 0.0677], ["N", 0.8333, 0.1667, 0.0677], ["Ga", 0.0, 0.5, 0.1087], ["Ga", 0.1667, 0.8333, 0.1087], ["Ga", 0.0, 0.0, 0.1087], ["Ga", 0.1667, 0.3333, 0.1087], ["Ga", 0.3333, 0.6667, 0.1087], ["Ga", 0.3333, 0.1667, 0.1087], ["Ga", 0.5, 0.5, 0.1087], ["Ga", 0.6667, 0.8333, 0.1087], ["Ga", 0.5, 0.0, 0.1087], ["Ga", 0.6667, 0.3333, 0.1087], ["Ga", 0.8333, 0.6667, 0.1087], ["Ga", 0.8333, 0.1667, 0.1087], ["N", 0.1667, 0.6667, 0.1221], ["N", 0.3333, 1.0, 0.1221], ["N", 0.1667, 0.1667, 0.1221], ["N", 0.3333, 0.5, 0.1221], ["N", 0.5, 0.8333, 0.1221], ["N", 0.5, 0.3333, 0.1221], ["N", 0.6667, 0.6667, 0.1221], ["N", 0.8333, 1.0, 0.1221], ["N", 0.6667, 0.1667, 0.1221], ["N", 0.8333, 0.5, 0.1221], ["N", 0.0, 0.8333, 0.1221], ["N", 1.0, 0.3333, 0.1221], ["Ga", 0.1667, 0.6667, 0.163], ["Ga", 0.3333, 1.0, 0.163], ["Ga", 0.1667, 0.1667, 0.163], ["Ga", 0.3333, 0.5, 0.163], ["Ga", 0.5, 0.8333, 0.163], ["Ga", 0.5, 0.3333, 0.163], ["Ga", 0.6667, 0.6667, 0.163], ["Ga", 0.8333, 1.0, 0.163], ["Ga", 0.6667, 0.1667, 0.163], ["Ga", 0.8333, 0.5, 0.163], ["Ga", 0.0, 0.8333, 0.163], ["Ga", 1.0, 0.3333, 0.163], ["N", 0.0, 0.5, 0.1764], ["N", 0.1667, 0.8333, 0.1764], ["N", 0.0, 0.0, 0.1764], ["N", 0.1667, 0.3333, 0.1764], ["N", 0.3333, 0.6667, 0.1764], ["N", 0.3333, 0.1667, 0.1764], ["N", 0.5, 0.5, 0.1764], ["N", 0.6667, 0.8333, 0.1764], ["N", 0.5, 0.0, 0.1764], ["N", 0.6667, 0.3333, 0.1764], ["N", 0.8333, 0.6667, 0.1764], ["N", 0.8333, 0.1667, 0.1764], ["Ga", 0.0, 0.5, 0.2174], ["Ga", 0.1667, 0.8333, 0.2174], ["Ga", 0.0, 0.0, 0.2174], ["Ga", 0.1667, 0.3333, 0.2174], ["Ga", 0.3333, 0.6667, 0.2174], ["Ga", 0.3333, 0.1667, 0.2174], ["Ga", 0.5, 0.5, 0.2174], ["Ga", 0.6667, 0.8333, 0.2174], ["Ga", 0.5, 0.0, 0.2174], ["Ga", 0.6667, 0.3333, 0.2174], ["Ga", 0.8333, 0.6667, 0.2174], ["Ga", 0.8333, 0.1667, 0.2174], ["N", 0.1667, 0.6667, 0.2308], ["N", 0.3333, 1.0, 0.2308], ["N", 0.1667, 0.1667, 0.2308], ["N", 0.3333, 0.5, 0.2308], ["N", 0.5, 0.8333, 0.2308], ["N", 0.5, 0.3333, 0.2308], ["N", 0.6667, 0.6667, 0.2308], ["N", 0.8333, 1.0, 0.2308], ["N", 0.6667, 0.1667, 0.2308], ["N", 0.8333, 0.5, 0.2308], ["N", 0.0, 0.8333, 0.2308], ["N", 1.0, 0.3333, 0.2308], ["H", 0.3333, 1.0, 0.2521], ["H", 0.1667, 0.1667, 0.2521], ["H", 0.3333, 0.5, 0.2521], ["H", 0.5, 0.8333, 0.2521], ["H", 0.6667, 0.6667, 0.2521], ["H", 0.6667, 0.1667, 0.2521], ["H", 0.8333, 0.5, 0.2521], ["H", 0.0, 0.8333, 0.2521], ["H", 1.0, 0.3333, 0.2521], ["O", 0.8978, 0.8119, 0.6477], ["P", 0.0486, 0.889, 0.6387], ["O", 0.2599, 0.9169, 0.89], ["O", 0.6741, 0.7654, 0.8062], ["O", 0.876, 0.1903, 0.9618], ["O", 0.2149, 0.1656, 0.7288], ["Al", 0.4005, 0.5084, 0.7045], ["O", 0.226, 0.2435, 0.8774], ["O", 0.8822, 0.6366, 0.9629], ["O", 0.1387, 0.3444, 0.9649], ["Al", 0.3398, 0.3633, 0.7931], ["P", 0.9714, 0.8728, 0.9058], ["O", 0.4987, 0.0289, 0.9619], ["O", 0.2094, 0.3181, 0.7682], ["O", 0.0081, 0.2004, 0.7344], ["P", 0.6543, 0.7691, 0.7285], ["Al", 0.3426, 0.7846, 0.6475], ["O", 0.5895, 0.1314, 0.6457], ["Al", 0.2078, 0.5124, 0.9457], ["O", 0.1579, 0.8438, 0.8403], ["P", 0.0339, 0.5447, 0.8966], ["O", 0.4044, 0.1697, 0.6238], ["O", 0.4828, 0.1501, 0.9191], ["O", 0.3541, 0.8646, 0.6147], ["O", 0.8715, 0.8553, 0.8373], ["O", 0.1546, 0.9495, 0.6634], ["O", 0.3148, 0.6233, 0.6275], ["O", 0.9885, 0.7386, 0.6898], ["O", 0.5084, 0.4317, 0.7066], ["O", 0.2188, 0.7672, 0.6721], ["P", 0.0204, 0.6517, 0.9532], ["O", 0.8475, 0.3802, 0.7938], ["O", 0.4716, 0.5152, 0.6239], ["O", 0.0145, 0.8749, 0.7428], ["O", 0.6675, 0.7435, 0.6651], ["O", 0.465, 0.5396, 0.7915], ["O", 0.7266, 0.8005, 0.9622], ["P", 0.4512, 0.152, 0.7803], ["O", 0.4891, 0.1193, 0.8574], ["P", 0.495, 0.1595, 0.9504], ["P", 0.475, 0.4969, 0.9304], ["O", 0.7261, 0.5325, 0.6765], ["O", 0.4911, 0.9113, 0.8342], ["O", 0.7655, 0.7504, 0.7134], ["Al", 0.177, 0.351, 0.8978], ["O", 0.0423, 0.2263, 0.9208], ["P", 0.7423, 0.2331, 0.7922], ["O", 0.7359, 0.9666, 0.8692], ["O", 0.9051, 0.7865, 0.7899], ["O", 0.887, 0.9811, 0.7686], ["P", 0.6443, 0.8588, 0.6552], ["P", 0.7989, 0.7383, 0.8159], ["O", 0.0791, 0.0163, 0.6208], ["Al", 0.8974, 0.9959, 0.8569], ["O", 0.3179, 0.4578, 0.9235], ["P", 0.9825, 0.9211, 0.771], ["O", 0.149, 0.783, 0.9635], ["O", 0.7656, 0.1614, 0.9024], ["Al", 0.44, 0.0379, 0.8902], ["O", 0.6286, 0.2923, 0.9611], ["Al", 0.199, 0.0093, 0.7431], ["O", 0.7095, 0.9269, 0.9218], ["O", 0.9302, 0.4557, 0.7208], ["P", 0.6136, 0.4069, 0.6917], ["P", 0.5145, 0.0524, 0.8315], ["O", 0.7801, 0.1304, 0.7797], ["P", 0.6871, 0.0138, 0.8948], ["P", 0.5432, 0.2379, 0.6399], ["P", 0.1436, 0.8346, 0.6874], ["O", 0.4285, 0.2737, 0.7852], ["P", 0.3361, 0.4948, 0.6375], ["O", 0.1292, 0.4957, 0.9121], ["O", 0.1436, 0.3914, 0.8633], ["O", 0.6679, 0.1676, 0.8215], ["O", 0.4983, 0.8313, 0.6636], ["O", 0.3313, 0.6521, 0.9631], ["O", 0.5178, 0.2963, 0.6675], ["O", 0.7511, 0.0054, 0.6653], ["O", 0.9029, 0.4395, 0.8851], ["O", 0.2654, 0.322, 0.8261], ["O", 0.9995, 0.785, 0.8832], ["Al", 0.7681, 0.1657, 0.6547], ["O", 0.6421, 0.6945, 0.7572], ["O", 0.3685, 0.0597, 0.7562], ["O", 0.6469, 0.8664, 0.6225], ["O", 0.7515, 0.5941, 0.8232], ["O", 0.8607, 0.2203, 0.6239], ["O", 0.5087, 0.6819, 0.7147], ["O", 0.0183, 0.6378, 0.9214], ["O", 0.8026, 0.763, 0.9134], ["O", 0.9708, 0.9887, 0.8894], ["O", 0.0763, 0.7844, 0.6222], ["O", 0.2086, 0.3643, 0.6254], ["O", 0.0494, 0.9019, 0.9318], ["O", 0.6969, 0.9217, 0.7305], ["P", 0.8193, 0.3213, 0.7107], ["O", 0.6577, 0.3623, 0.6233], ["P", 0.1474, 0.814, 0.8699], ["O", 0.6081, 0.2093, 0.7734], ["O", 0.5524, 0.6665, 0.9239], ["O", 0.2412, 0.3974, 0.7191], ["O", 0.0337, 0.522, 0.9635], ["O", 0.1383, 0.6658, 0.8769], ["P", 0.0124, 0.201, 0.9514], ["Al", 0.8313, 0.0855, 0.7479], ["Al", 0.8135, 0.7187, 0.6807], ["O", 0.4182, 0.0635, 0.8075], ["O", 0.5277, 0.9429, 0.8947], ["O", 0.4844, 0.4885, 0.9621], ["O", 0.6656, 0.3294, 0.71], ["O", 0.2257, 0.9219, 0.7115], ["O", 0.3473, 0.5025, 0.6685], ["P", 0.165, 0.2669, 0.7382], ["O", 0.1321, 0.0227, 0.7802], ["O", 0.7686, 0.1842, 0.7257], ["O", 0.0279, 0.0821, 0.9633], ["O", 0.5287, 0.4284, 0.9126], ["P", 0.6996, 0.7905, 0.9308], ["P", 0.1659, 0.2741, 0.8505], ["P", 0.551, 0.6941, 0.7843], ["O", 0.3644, 0.1605, 0.9625], ["O", 0.8298, 0.2973, 0.6788], ["O", 0.0253, 0.1496, 0.8415], ["O", 0.481, 0.7732, 0.7784]]}, "structure_after_r2scan": {"lattice_angstrom": [[9.567, 5.524, 0.0], [-9.567, 5.524, 0.0], [0.0, 0.0, 47.794]], "sites_fractional": [["Ga", 0.0008, 0.4968, 0.582], ["Ga", 0.1785, 0.8354, 0.5896], ["Ga", 0.0055, 0.0026, 0.5855], ["Ga", 0.1701, 0.3371, 0.5866], ["Ga", 0.3358, 0.6736, 0.588], ["Ga", 0.3383, 0.1696, 0.5867], ["Ga", 0.4972, 0.5017, 0.5868], ["Ga", 0.6679, 0.837, 0.5869], ["Ga", 0.4854, 0.9863, 0.5896], ["Ga", 0.6634, 0.3315, 0.5862], ["Ga", 0.8415, 0.6731, 0.5829], ["Ga", 0.8315, 0.1678, 0.5887], ["N", 0.1658, 0.6651, 0.574], ["N", 0.3313, 0.003, 0.5729], ["N", 0.172, 0.1721, 0.574], ["N", 0.3339, 0.5058, 0.5729], ["N", 0.5012, 0.8325, 0.5727], ["N", 0.5007, 0.3389, 0.5729], ["N", 0.6697, 0.668, 0.5751], ["N", 0.8368, 0.003, 0.5745], ["N", 0.6579, 0.1601, 0.5751], ["N", 0.8338, 0.4999, 0.5745], ["N", 0.0047, 0.8364, 0.572], ["N", 0.0017, 0.3321, 0.573], ["Ga", 0.1684, 0.6684, 0.5326], ["Ga", 0.3333, 0.0003, 0.5328], ["Ga", 0.1683, 0.1677, 0.5329], ["Ga", 0.3332, 0.5013, 0.5327], ["Ga", 0.4996, 0.8336, 0.5326], ["Ga", 0.4991, 0.3337, 0.5325], ["Ga", 0.6658, 0.667, 0.5328], ["Ga", 0.8337, 0.0006, 0.5332], ["Ga", 0.6642, 0.1639, 0.5338], ["Ga", 0.8324, 0.4993, 0.5318], ["Ga", 0.002, 0.8349, 0.532], ["Ga", 0.0004, 0.3316, 0.5321], ["N", 0.0, 0.5, 0.5193], ["N", 0.1667, 0.8333, 0.5193], ["N", 0.0, 0.0, 0.5193], ["N", 0.1667, 0.3333, 0.5193], ["N", 0.3333, 0.6667, 0.5193], ["N", 0.3333, 0.1667, 0.5193], ["N", 0.5, 0.5, 0.5193], ["N", 0.6667, 0.8333, 0.5193], ["N", 0.5, 0.0, 0.5193], ["N", 0.6667, 0.3333, 0.5193], ["N", 0.8333, 0.6667, 0.5193], ["N", 0.8333, 0.1667, 0.5193], ["Ga", 0.0, 0.5, 0.4784], ["Ga", 0.1667, 0.8333, 0.4784], ["Ga", 0.0, 0.0, 0.4784], ["Ga", 0.1667, 0.3333, 0.4784], ["Ga", 0.3333, 0.6667, 0.4784], ["Ga", 0.3333, 0.1667, 0.4784], ["Ga", 0.5, 0.5, 0.4784], ["Ga", 0.6667, 0.8333, 0.4784], ["Ga", 0.5, 0.0, 0.4784], ["Ga", 0.6667, 0.3333, 0.4784], ["Ga", 0.8333, 0.6667, 0.4784], ["Ga", 0.8333, 0.1667, 0.4784], ["N", 0.1667, 0.6667, 0.465], ["N", 0.3333, 1.0, 0.465], ["N", 0.1667, 0.1667, 0.465], ["N", 0.3333, 0.5, 0.465], ["N", 0.5, 0.8333, 0.465], ["N", 0.5, 0.3333, 0.465], ["N", 0.6667, 0.6667, 0.465], ["N", 0.8333, 1.0, 0.465], ["N", 0.6667, 0.1667, 0.465], ["N", 0.8333, 0.5, 0.465], ["N", 0.0, 0.8333, 0.465], ["N", 1.0, 0.3333, 0.465], ["Ga", 0.1667, 0.6667, 0.424], ["Ga", 0.3333, 1.0, 0.424], ["Ga", 0.1667, 0.1667, 0.424], ["Ga", 0.3333, 0.5, 0.424], ["Ga", 0.5, 0.8333, 0.424], ["Ga", 0.5, 0.3333, 0.424], ["Ga", 0.6667, 0.6667, 0.424], ["Ga", 0.8333, 1.0, 0.424], ["Ga", 0.6667, 0.1667, 0.424], ["Ga", 0.8333, 0.5, 0.424], ["Ga", 0.0, 0.8333, 0.424], ["Ga", 1.0, 0.3333, 0.424], ["N", 0.0, 0.5, 0.4106], ["N", 0.1667, 0.8333, 0.4106], ["N", 0.0, 0.0, 0.4106], ["N", 0.1667, 0.3333, 0.4106], ["N", 0.3333, 0.6667, 0.4106], ["N", 0.3333, 0.1667, 0.4106], ["N", 0.5, 0.5, 0.4106], ["N", 0.6667, 0.8333, 0.4106], ["N", 0.5, 0.0, 0.4106], ["N", 0.6667, 0.3333, 0.4106], ["N", 0.8333, 0.6667, 0.4106], ["N", 0.8333, 0.1667, 0.4106], ["Ga", 0.0, 0.5, 0.3697], ["Ga", 0.1667, 0.8333, 0.3697], ["Ga", 0.0, 0.0, 0.3697], ["Ga", 0.1667, 0.3333, 0.3697], ["Ga", 0.3333, 0.6667, 0.3697], ["Ga", 0.3333, 0.1667, 0.3697], ["Ga", 0.5, 0.5, 0.3697], ["Ga", 0.6667, 0.8333, 0.3697], ["Ga", 0.5, 0.0, 0.3697], ["Ga", 0.6667, 0.3333, 0.3697], ["Ga", 0.8333, 0.6667, 0.3697], ["Ga", 0.8333, 0.1667, 0.3697], ["N", 0.1667, 0.6667, 0.3563], ["N", 0.3333, 1.0, 0.3563], ["N", 0.1667, 0.1667, 0.3563], ["N", 0.3333, 0.5, 0.3563], ["N", 0.5, 0.8333, 0.3563], ["N", 0.5, 0.3333, 0.3563], ["N", 0.6667, 0.6667, 0.3563], ["N", 0.8333, 1.0, 0.3563], ["N", 0.6667, 0.1667, 0.3563], ["N", 0.8333, 0.5, 0.3563], ["N", 0.0, 0.8333, 0.3563], ["N", 1.0, 0.3333, 0.3563], ["H", 0.3333, 1.0, 0.335], ["H", 0.1667, 0.1667, 0.335], ["H", 0.3333, 0.5, 0.335], ["H", 0.5, 0.8333, 0.335], ["H", 0.6667, 0.6667, 0.335], ["H", 0.6667, 0.1667, 0.335], ["H", 0.8333, 0.5, 0.335], ["H", 0.0, 0.8333, 0.335], ["H", 1.0, 0.3333, 0.335], ["Ga", 0.0025, 0.4987, 0.0026], ["Ga", 0.1677, 0.8323, 0.0012], ["Ga", 0.0024, 0.0078, 0.9991], ["Ga", 0.169, 0.3366, 0.0034], ["Ga", 0.3332, 0.6674, 0.9998], ["Ga", 0.3354, 0.166, 0.0007], ["Ga", 0.4976, 0.497, 1.0], ["Ga", 0.6704, 0.8289, 0.9988], ["Ga", 0.4996, 0.9999, 0.9994], ["Ga", 0.6621, 0.3284, 0.9984], ["Ga", 0.8364, 0.6648, 0.9995], ["Ga", 0.8334, 0.1673, 0.0006], ["N", 0.1675, 0.6667, 0.0152], ["N", 0.3325, 0.9971, 0.0141], ["N", 0.1706, 0.169, 0.0138], ["N", 0.3357, 0.5018, 0.0144], ["N", 0.5052, 0.8345, 0.0117], ["N", 0.5009, 0.3338, 0.0138], ["N", 0.6683, 0.6622, 0.0127], ["N", 0.8321, 0.9983, 0.0129], ["N", 0.6675, 0.1658, 0.0132], ["N", 0.8307, 0.4943, 0.013], ["N", 0.9998, 0.8382, 0.0122], ["N", 0.9993, 0.3323, 0.0152], ["Ga", 0.1674, 0.6669, 0.055], ["Ga", 0.3333, 0.9995, 0.0544], ["Ga", 0.1675, 0.1665, 0.0545], ["Ga", 0.3342, 0.5008, 0.0547], ["Ga", 0.501, 0.8339, 0.0534], ["Ga", 0.5005, 0.3338, 0.0542], ["Ga", 0.6668, 0.6658, 0.0539], ["Ga", 0.8329, 0.9996, 0.0539], ["Ga", 0.6668, 0.167, 0.0539], ["Ga", 0.8319, 0.4984, 0.054], ["Ga", 0.9999, 0.8344, 0.0537], ["Ga", 0.9994, 0.3332, 0.0553], ["N", 0.0, 0.5, 0.0677], ["N", 0.1667, 0.8333, 0.0677], ["N", 0.0, 0.0, 0.0677], ["N", 0.1667, 0.3333, 0.0677], ["N", 0.3333, 0.6667, 0.0677], ["N", 0.3333, 0.1667, 0.0677], ["N", 0.5, 0.5, 0.0677], ["N", 0.6667, 0.8333, 0.0677], ["N", 0.5, 0.0, 0.0677], ["N", 0.6667, 0.3333, 0.0677], ["N", 0.8333, 0.6667, 0.0677], ["N", 0.8333, 0.1667, 0.0677], ["Ga", 0.0, 0.5, 0.1087], ["Ga", 0.1667, 0.8333, 0.1087], ["Ga", 0.0, 0.0, 0.1087], ["Ga", 0.1667, 0.3333, 0.1087], ["Ga", 0.3333, 0.6667, 0.1087], ["Ga", 0.3333, 0.1667, 0.1087], ["Ga", 0.5, 0.5, 0.1087], ["Ga", 0.6667, 0.8333, 0.1087], ["Ga", 0.5, 0.0, 0.1087], ["Ga", 0.6667, 0.3333, 0.1087], ["Ga", 0.8333, 0.6667, 0.1087], ["Ga", 0.8333, 0.1667, 0.1087], ["N", 0.1667, 0.6667, 0.1221], ["N", 0.3333, 1.0, 0.1221], ["N", 0.1667, 0.1667, 0.1221], ["N", 0.3333, 0.5, 0.1221], ["N", 0.5, 0.8333, 0.1221], ["N", 0.5, 0.3333, 0.1221], ["N", 0.6667, 0.6667, 0.1221], ["N", 0.8333, 1.0, 0.1221], ["N", 0.6667, 0.1667, 0.1221], ["N", 0.8333, 0.5, 0.1221], ["N", 0.0, 0.8333, 0.1221], ["N", 1.0, 0.3333, 0.1221], ["Ga", 0.1667, 0.6667, 0.163], ["Ga", 0.3333, 1.0, 0.163], ["Ga", 0.1667, 0.1667, 0.163], ["Ga", 0.3333, 0.5, 0.163], ["Ga", 0.5, 0.8333, 0.163], ["Ga", 0.5, 0.3333, 0.163], ["Ga", 0.6667, 0.6667, 0.163], ["Ga", 0.8333, 1.0, 0.163], ["Ga", 0.6667, 0.1667, 0.163], ["Ga", 0.8333, 0.5, 0.163], ["Ga", 0.0, 0.8333, 0.163], ["Ga", 1.0, 0.3333, 0.163], ["N", 0.0, 0.5, 0.1764], ["N", 0.1667, 0.8333, 0.1764], ["N", 0.0, 0.0, 0.1764], ["N", 0.1667, 0.3333, 0.1764], ["N", 0.3333, 0.6667, 0.1764], ["N", 0.3333, 0.1667, 0.1764], ["N", 0.5, 0.5, 0.1764], ["N", 0.6667, 0.8333, 0.1764], ["N", 0.5, 0.0, 0.1764], ["N", 0.6667, 0.3333, 0.1764], ["N", 0.8333, 0.6667, 0.1764], ["N", 0.8333, 0.1667, 0.1764], ["Ga", 0.0, 0.5, 0.2174], ["Ga", 0.1667, 0.8333, 0.2174], ["Ga", 0.0, 0.0, 0.2174], ["Ga", 0.1667, 0.3333, 0.2174], ["Ga", 0.3333, 0.6667, 0.2174], ["Ga", 0.3333, 0.1667, 0.2174], ["Ga", 0.5, 0.5, 0.2174], ["Ga", 0.6667, 0.8333, 0.2174], ["Ga", 0.5, 0.0, 0.2174], ["Ga", 0.6667, 0.3333, 0.2174], ["Ga", 0.8333, 0.6667, 0.2174], ["Ga", 0.8333, 0.1667, 0.2174], ["N", 0.1667, 0.6667, 0.2308], ["N", 0.3333, 1.0, 0.2308], ["N", 0.1667, 0.1667, 0.2308], ["N", 0.3333, 0.5, 0.2308], ["N", 0.5, 0.8333, 0.2308], ["N", 0.5, 0.3333, 0.2308], ["N", 0.6667, 0.6667, 0.2308], ["N", 0.8333, 1.0, 0.2308], ["N", 0.6667, 0.1667, 0.2308], ["N", 0.8333, 0.5, 0.2308], ["N", 0.0, 0.8333, 0.2308], ["N", 1.0, 0.3333, 0.2308], ["H", 0.3333, 1.0, 0.2521], ["H", 0.1667, 0.1667, 0.2521], ["H", 0.3333, 0.5, 0.2521], ["H", 0.5, 0.8333, 0.2521], ["H", 0.6667, 0.6667, 0.2521], ["H", 0.6667, 0.1667, 0.2521], ["H", 0.8333, 0.5, 0.2521], ["H", 0.0, 0.8333, 0.2521], ["H", 1.0, 0.3333, 0.2521], ["O", 0.8734, 0.776, 0.6462], ["P", 0.0255, 0.8694, 0.639], ["O", 0.2407, 0.9098, 0.8892], ["O", 0.6366, 0.7448, 0.8074], ["O", 0.87, 0.1921, 0.9623], ["O", 0.1829, 0.1386, 0.7293], ["Al", 0.3735, 0.4823, 0.7047], ["O", 0.2056, 0.2395, 0.8766], ["O", 0.8782, 0.6397, 0.9626], ["O", 0.1326, 0.3482, 0.9647], ["Al", 0.3069, 0.3494, 0.7917], ["P", 0.9556, 0.8707, 0.905], ["O", 0.4893, 0.0264, 0.9619], ["O", 0.1727, 0.295, 0.7673], ["O", 0.9766, 0.1745, 0.7327], ["P", 0.6309, 0.7406, 0.7283], ["Al", 0.3298, 0.7763, 0.6485], ["O", 0.5745, 0.1141, 0.6397], ["Al", 0.2033, 0.5154, 0.9446], ["O", 0.1372, 0.8449, 0.8392], ["P", 0.0234, 0.5451, 0.8963], ["O", 0.3881, 0.1663, 0.6242], ["O", 0.4635, 0.1437, 0.9191], ["O", 0.3455, 0.8577, 0.6154], ["O", 0.8364, 0.8529, 0.838], ["O", 0.125, 0.9297, 0.6646], ["O", 0.3055, 0.6167, 0.628], ["O", 0.9654, 0.7139, 0.69], ["O", 0.4777, 0.4022, 0.7052], ["O", 0.2014, 0.7558, 0.6721], ["P", 0.0171, 0.657, 0.9527], ["O", 0.8289, 0.3531, 0.7935], ["O", 0.4626, 0.5084, 0.6247], ["O", 0.9836, 0.848, 0.7446], ["O", 0.6577, 0.7404, 0.667], ["O", 0.4267, 0.5264, 0.7897], ["O", 0.717, 0.798, 0.9622], ["P", 0.4245, 0.1424, 0.7802], ["O", 0.4758, 0.1153, 0.8579], ["P", 0.4839, 0.1559, 0.9501], ["P", 0.4643, 0.4927, 0.9301], ["O", 0.6974, 0.5094, 0.6753], ["O", 0.4542, 0.8976, 0.8348], ["O", 0.7354, 0.7075, 0.7145], ["Al", 0.1655, 0.353, 0.8968], ["O", 0.0323, 0.2298, 0.9206], ["P", 0.7143, 0.2099, 0.7909], ["O", 0.7217, 0.9875, 0.8703], ["O", 0.8716, 0.7694, 0.7923], ["O", 0.8581, 0.9615, 0.7687], ["P", 0.6313, 0.8511, 0.6559], ["P", 0.7659, 0.7283, 0.8182], ["O", 0.0495, 0.9989, 0.6226], ["Al", 0.8733, 0.9967, 0.8573], ["O", 0.3082, 0.4549, 0.9229], ["P", 0.9515, 0.8995, 0.7721], ["O", 0.144, 0.7888, 0.9635], ["O", 0.7389, 0.1585, 0.9087], ["Al", 0.4203, 0.0308, 0.8901], ["O", 0.6178, 0.2889, 0.9608], ["Al", 0.168, 0.9848, 0.7448], ["O", 0.6945, 0.9213, 0.922], ["O", 0.915, 0.4261, 0.7202], ["P", 0.5923, 0.3862, 0.6922], ["P", 0.4893, 0.0425, 0.8317], ["O", 0.7392, 0.1019, 0.777], ["P", 0.6682, 0.0172, 0.8974], ["P", 0.5296, 0.2253, 0.6391], ["P", 0.1199, 0.8151, 0.6881], ["O", 0.399, 0.2634, 0.7832], ["P", 0.3256, 0.4874, 0.6377], ["O", 0.1254, 0.5018, 0.9111], ["O", 0.1255, 0.3899, 0.8626], ["O", 0.6434, 0.1458, 0.8205], ["O", 0.4859, 0.8245, 0.6646], ["O", 0.3246, 0.653, 0.9629], ["O", 0.5072, 0.2639, 0.6689], ["O", 0.7397, 0.0, 0.6641], ["O", 0.8873, 0.4347, 0.8883], ["O", 0.2429, 0.3144, 0.8254], ["O", 0.9816, 0.7821, 0.8824], ["Al", 0.7524, 0.1568, 0.6531], ["O", 0.6204, 0.6791, 0.7584], ["O", 0.3411, 0.0415, 0.7573], ["O", 0.6285, 0.8488, 0.6231], ["O", 0.7241, 0.5895, 0.8286], ["O", 0.8563, 0.2212, 0.6239], ["O", 0.4828, 0.6529, 0.7156], ["O", 0.0201, 0.6467, 0.921], ["O", 0.7896, 0.7581, 0.9137], ["O", 0.9479, 0.9846, 0.8894], ["O", 0.067, 0.7768, 0.6216], ["O", 0.1997, 0.3575, 0.6251], ["O", 0.0378, 0.9036, 0.9306], ["O", 0.679, 0.8947, 0.7275], ["P", 0.7932, 0.2996, 0.7103], ["O", 0.6436, 0.3556, 0.6239], ["P", 0.1285, 0.8113, 0.8686], ["O", 0.5825, 0.203, 0.7739], ["O", 0.5402, 0.662, 0.9244], ["O", 0.2119, 0.3702, 0.7179], ["O", 0.0303, 0.5269, 0.963], ["O", 0.1164, 0.6604, 0.8747], ["P", 0.0059, 0.2042, 0.9513], ["Al", 0.8011, 0.0597, 0.7461], ["Al", 0.7914, 0.6945, 0.681], ["O", 0.3947, 0.0643, 0.8088], ["O", 0.5083, 0.9382, 0.8968], ["O", 0.4688, 0.4822, 0.9621], ["O", 0.6505, 0.3247, 0.713], ["O", 0.1979, 0.9001, 0.7127], ["O", 0.3304, 0.4902, 0.6687], ["P", 0.1327, 0.241, 0.7374], ["O", 0.1012, 0.0018, 0.7814], ["O", 0.7375, 0.1574, 0.7233], ["O", 0.0232, 0.0866, 0.9634], ["O", 0.5204, 0.425, 0.9129], ["P", 0.6874, 0.7869, 0.9308], ["P", 0.1442, 0.2702, 0.8499], ["P", 0.5222, 0.6809, 0.7837], ["O", 0.3546, 0.1573, 0.963], ["O", 0.7879, 0.2813, 0.6776], ["O", 0.002, 0.1473, 0.8415], ["O", 0.4611, 0.7669, 0.7767]]}, "definitions": "The barrier for holes is the channel's valence edge less the insulator's, and that for electrons is the insulator's conduction edge less the channel's. By our own rule, the glass's valence edge passes over one filled level for every 20 anions, which in oxides usually puts it 0.2 to 0.7 eV under the highest, and with nitrogen can put it further. Its conduction edge passes over up to as many empty levels that are spread over fewer than ten atoms.", "run_times": ["r²SCAN and HSE06 on the channel's crystal (4 atoms): 11 s on 16 vCPUs (Intel Xeon).", "melt, quench and vibrations of the glass with PET-MAD, 6 runs (115 atoms): 2,138 to 3,183 s each on 4 vCPUs (AMD EPYC).", "r²SCAN relaxation of the glass in the DFT code, 6 runs (115 atoms): 130 to 1,609 s each on 16 vCPUs (AMD EPYC, Intel Xeon).", "levels of the glass in the DFT code, once with HSE06 and twice with dielectric-dependent PBE0, 6 runs (115 atoms): 221 to 770 s each on 16 vCPUs (AMD EPYC, Intel Xeon).", "melt and quench of the insulator on the channel with PET-MAD, 10 runs (292 atoms): 754 to 2,223 s each on 16 vCPUs (AMD EPYC, Intel Xeon).", "r²SCAN relaxation of the stack in the DFT code, 10 runs (382 atoms): 511 to 1,239 s each on 16 vCPUs (AMD EPYC, Intel Xeon)."]}